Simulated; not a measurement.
{"formula": "Yb2Ni12P7", "space_group": "P-6", "property": "the elastic constants, and the bulk, shear and Young's moduli, in a hybrid", "method": {"name": "small strains in a hybrid, starting from the crystal as relaxed in HSEsol", "program": "dft", "run_in": "HSEsol", "in_general": "The crystal is strained slightly along each independent direction, in the hybrid that relaxed it and its own magnetic order. Each cell's atoms are relaxed on a coarse k-mesh, and r²SCAN's change of stress on a fine one corrects for that, except in a magnetic or correlated insulator, or where a strain nearly closes r²SCAN's gap. The moduli are Hill's means at 0 K. The DFT code relaxes the crystal and each strained cell's atoms, and gives the stresses. Our own scripts combine them and fit the constants."}, "structure": {"cell": {"a": 8.908, "c": 3.584}, "sites": [["Yb", "1a", 0, 0, 0], ["Yb", "1d", "1/3", "2/3", 0.5], ["Ni", "3j", 0.1006, 0.3901, 0], ["Ni", "3j", 0.3939, 0.2129, 0], ["Ni", "3k", 0.0464, 0.7625, 0.5], ["Ni", "3k", 0.5435, 0.1173, 0.5], ["P", "1e", "2/3", "1/3", 0], ["P", "3j", 0.0738, 0.6253, 0], ["P", "3k", 0.261, 0.0378, 0.5]], "relaxed_in": "HSEsol", "starting_structure": "a calculated one from the Materials Project"}, "values": {"bulk_modulus_in_GPa": 192, "shear_modulus_in_GPa": 69, "Young's_modulus_in_GPa": 185}, "notes_on_the_results": {"notes": ["The DFT code strained the relaxed crystal in HSEsol. Its largest moment is 0.26 μB. Its stresses are corrected for a coarse k-mesh by runs of r²SCAN. r²SCAN has next to no gap there, so a second coarse mesh checks that correction.", "Elastic constants in GPa (atoms relaxed under strains of about 2%, x along a and y in the plane of a and b): C₁₁ = 302, C₁₂ = 148, C₁₃ = 143, C₃₃ = 261, C₄₄ = 63.0.", "A polycrystal, by Hill's mean: bulk modulus 192 GPa, shear modulus 68.9 GPa, Young's modulus 185 GPa, Poisson's ratio 0.34.", "With 54 k-points on the coarse mesh in place of 20, the bulk and shear moduli are 192 and 70.6 GPa, and single strains' stiffnesses move by up to 6%.", "Held at HSEsol's lattice and not its own, and with its atoms relaxed, r²SCAN gives a bulk modulus of 206 GPa and a shear modulus of 76.7 GPa."], "on_the_method": {"caveats": ["The DFT code strained the relaxed crystal in HSEsol. Its largest moment is 0.26 μB. Its stresses are corrected for a coarse k-mesh by runs of r²SCAN.", "With 54 k-points on the coarse mesh in place of 20, the bulk and shear moduli are 192 and 70.6 GPa, and single strains' stiffnesses move by up to 6%."]}}, "run_times": {"this_calculation": ["r²SCAN relaxation in a fixed cell for the elastic constants, 10 runs (21 atoms, 325 k-points, spin-polarised): from 4.7 min to 44 min (both of those: 5 steps) on 16 vCPUs, summing to 3.1 h.", "HSEsol relaxation in a fixed cell for the elastic constants, 10 runs (21 atoms, 20 k-points, spin-polarised): from 17 min (8 steps) to 3.1 h (7 steps) on 16 vCPUs, summing to 10 h.", "r²SCAN single point for the elastic constants, 7 runs (21 atoms): from 23 s (20 k-points) to 4.6 min (20 k-points, spin-polarised) on 4 vCPUs, summing to 11 min.", "r²SCAN single point for the elastic constants, 10 runs (21 atoms): from 51 s (325 k-points) to 14 min (325 k-points, spin-polarised) on 16 vCPUs, summing to 51 min.", "HSEsol single point for the elastic constants, 5 runs (21 atoms, 54 k-points): from 79 s to 13 min (spin-polarised) on 32 vCPUs, summing to 36 min.", "Together these used 245 vCPU-hours."]}}